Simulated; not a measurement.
{"material": "AlN with Ca on 16.7% of the cation sites and Hf on 16.7% of the cation sites, stress-free", "series": ["AlN with 8 X on cation sites and 8 Hf on cation sites, in a cell of 48 formula units, stress-free: the element X changes", "AlN with 8 Ca on cation sites and 8 X on cation sites, in a cell of 48 formula units, stress-free: the element X changes", "AlN with n Ca on cation sites and n Hf on cation sites, in a cell of 48 formula units, stress-free: the number n changes"], "method": "Plane-wave PAW DFT in our DFT code, with static nuclei, in a neutral periodic cell of 48 formula units, Al32Ca8Hf8N48. Structures were searched with the learned potential PET-MAD, which also proposed the steps, and relaxed on r²SCAN+rVV10's forces at the k-point (¼, ¼, ¼). Values in r²SCAN, PBEsol and LDA are each relaxed again in that functional, on its own lattice, and HSE06's are single points on the r²SCAN+rVV10 structures. Energies, gaps and charges are taken on four k-points that include Γ, after a search for lower electronic states, which also tries spin in the main method, and in the others if the gap is narrow. A gap is between the last filled and the first empty level there, a defect's included. The smooth cutoff is centred at 570 eV, or 510 eV in HSE06. The cell's size and c/a are free, and it keeps its hexagonal shape. The cations are in one fixed quasi-random arrangement. Coordinations are Hoppe's effective ones, with their weighted bond lengths. The dopants' and vacancies' sites aren't searched again in the reversed state, so it can differ in energy. Uniform reversal is a climbing elastic band on which the columns of atoms along c are held in step. The atoms are otherwise free. A barrier is its top over the starting state. That top wasn't tested for a second unstable direction, so a lower way may lie beside it. The polarisation is half the charge that a reversal moves along c, by Berry phases. Those phases, and the images' and the reversed state's energies, are at (¼, ¼, ¼). The steepest slope is the field along c at which the band's own path would run downhill throughout. Nothing is relaxed in a field, so it only estimates the intrinsic coercive field. Real films switch by nuclei and moving walls, at lower fields. The free path holds no atoms, and its barrier depends on the cell's size. It was searched with PET-MAD, on which its way between the saddles rests. The other methods have only the saddle that is highest in the main one.", "known_errors": ["The checks against measurements give mean differences, for r²SCAN+rVV10 unless another method is named. Our marks were set beforehand. A value's is in brackets, and changes between compositions or stresses have to be within 50% of their size, with 80% going the right way.", "The polarisation, against the remanent one of AlScN, AlBN, AlYN, AlGdN, GaScN and ZnMgO films: 7% off on 15 values (mark 10%); the changes are 37% off; 6 of 6 go the right way. This met our marks.", "The steepest slope of a uniform reversal's energy against its polarisation, in stress-free cells, against alloy films' coercive fields: 4.0 times as large on 9 values (mark 50%). This missed our marks. In clamped AlScN it's 6 times. Films switch by nuclei and moving walls.", "That slope's relative changes, against those of coercive fields: the changes are 39% off; 12 of 14 go the right way. This met our marks.", "Barriers have no measured values. Other dopants weren't checked, nor the effects of vacancies.", "VASP's r²SCAN+rVV10 differs by 1% on 6 barriers (of 228 meV per formula unit on average).", "In undoped crystals, on 24 barriers (of 409 meV per formula unit on average), the differences from the RPA are 3% for r²SCAN+rVV10, 4% for r²SCAN, 8% for PBEsol, 4% for LDA and 2% for HSE06.", "The free path is searched twice, the second time harder, and the lower sound one is kept. ", "Our DFT code warns that the Berry phases' mesh is coarse, but 2×2×4 k-points changed 7 polarisations by 0.2% at most.", "Another quasi-random arrangement of the dopants changed 12 uniform barriers by 4% on average, and 19 meV per formula unit at most."], "starting_state": {"r²SCAN+rVV10": {"a_A": 3.298, "c_A": 5.14, "c_over_a": 1.559, "mean_u": 0.3898, "least_and_most_buckling_of_a_column_A": [0.2, 0.75], "volume_per_cation_site_A3": 24.21, "by_element": {"Al": {"coordination": 3.9, "bond_A": 1.91, "bader_charge_e": 2.49}, "Ca": {"coordination": 4.0, "bond_A": 2.279, "bader_charge_e": 1.43}, "Hf": {"coordination": 4.0, "bond_A": 2.047, "bader_charge_e": 2.3}, "N": {"coordination": 3.5, "bond_A": 1.945, "bader_charge_e": -2.28}}}, "gap_eV": {"r²SCAN+rVV10": 2.15, "HSE06": 2.94}}, "uniform_reversal": {"by the layered hexagonal structure": {"motion": "Each buckled layer flattens, and buckles the other way.", "barrier_meV_per_formula_unit": {"r²SCAN+rVV10": 161.3, "r²SCAN": 172.2, "PBEsol": 123.0, "LDA": 116.7, "HSE06": 161.2}, "polarisation_uC_per_cm2": {"r²SCAN+rVV10": 112.2, "r²SCAN": 112.3, "PBEsol": 111.1, "LDA": 112.1}, "steepest_slope_as_a_field_there_and_back_MV_per_cm": {"r²SCAN+rVV10": [20.3, 19.4], "r²SCAN": [21.6, 20.4], "PBEsol": [16.3, 15.3], "LDA": [16.0, 15.2]}, "reversed_state's_energy_meV_per_formula_unit": {"r²SCAN+rVV10": -15.8, "r²SCAN": -14.2, "PBEsol": -14.5, "LDA": -16.2}, "r²SCAN+rVV10": {"anions'_mean_travel_against_the_cations_A": 1.119, "effective_charge_of_an_anion_over_that_travel_e": -3.03, "images": {"charge_switched_uC_per_cm2": [0.0, 6.4, 15.6, 28.8, 47.1, 71.3, 96.2, 140.6, 172.0, 193.3, 207.6, 217.3, 224.3], "energy_meV_per_formula_unit": [0.0, 9.0, 35.0, 74.8, 119.0, 151.8, 160.9, 144.3, 107.0, 60.6, 19.4, -6.7, -15.8], "largest_force_left_eV_per_A": 0.03}}, "top": {"r²SCAN+rVV10": {"a_A": 3.469, "c_A": 4.422, "c_over_a": 1.275, "mean_u": 0.485, "least_and_most_buckling_of_a_column_A": [0.01, 0.1], "volume_per_cation_site_A3": 23.04, "by_element": {"Al": {"coordination": 4.2, "bond_A": 1.966, "bader_charge_e": 2.5}, "Ca": {"coordination": 4.8, "bond_A": 2.262, "bader_charge_e": 1.4}, "Hf": {"coordination": 4.6, "bond_A": 2.094, "bader_charge_e": 2.34}, "N": {"coordination": 4.0, "bond_A": 2.01, "bader_charge_e": -2.29}}}, "gap_eV": {"r²SCAN+rVV10": 1.28, "HSE06": 2.02}}}}, "lowest_free_path_found": {"search": "PET-MAD relaxed 10 paths, towards 1 reversed state. The one that was kept, by its r²SCAN+rVV10 top, began as the route by the layered hexagonal structure, taken by single columns. It has 19 high summits in PET-MAD, of which r²SCAN+rVV10 refined 1.", "barrier_meV_per_formula_unit": {"r²SCAN+rVV10": 39.5, "r²SCAN": 36.7, "PBEsol": 39.0, "LDA": 41.3, "HSE06": 34.6}, "r²SCAN+rVV10": {"barrier_eV_per_cell": 1.9, "barrier_over_the_lowest_uniform_one": 0.24, "columns_at_the_top": {"under a fifth of the way": 9, "on their way": 2, "over four fifths of the way": 13}}, "top": {"r²SCAN+rVV10": {"a_A": 3.302, "c_A": 5.197, "c_over_a": 1.574, "mean_u": 0.523, "least_and_most_buckling_of_a_column_A": [-0.72, 0.79], "volume_per_cation_site_A3": 24.53, "by_element": {"Al": {"coordination": 3.8, "bond_A": 1.903, "bader_charge_e": 2.49}, "Ca": {"coordination": 4.1, "bond_A": 2.301, "bader_charge_e": 1.44}, "Hf": {"coordination": 4.1, "bond_A": 2.058, "bader_charge_e": 2.32}, "N": {"coordination": 3.4, "bond_A": 1.937, "bader_charge_e": -2.29}}}, "gap_eV": {"r²SCAN+rVV10": 2.08, "HSE06": 2.86}}}, "changes": {"from": "AlN, stress-free", "the barrier to uniform reversal by the layered hexagonal structure, in meV per formula unit": {"r²SCAN+rVV10": -64.9, "r²SCAN": -62.6, "PBEsol": -71.5, "LDA": -77.4, "HSE06": -62.4, "methods_agree_on_the_sign": "yes"}, "the barrier on the lowest free path found, in meV per formula unit": {"r²SCAN+rVV10": -55.5, "r²SCAN": -54.7, "PBEsol": -53.5, "LDA": -54.7, "HSE06": -57.4, "methods_agree_on_the_sign": "yes"}, "the polarisation that reverses by the layered hexagonal structure, in μC/cm²": {"r²SCAN+rVV10": -22.8, "r²SCAN": -22.4, "PBEsol": -22.7, "LDA": -23.9, "methods_agree_on_the_sign": "yes"}}, "r²SCAN+rVV10_structure_at_the_top_by_the_layered_hexagonal_structure": {"cell_A": [[10.407, 0.0, 0.0], [0.0, 12.017, 0.0], [0.0, 0.0, 8.844]], "fractional_positions": {"Al": "0.9999 0.0160 0.9754; 0.1587 0.2487 0.9804; 0.9953 0.1616 0.2351; 0.9942 0.0057 0.4756; 0.1564 0.2509 0.4718; 0.9967 0.1704 0.7160; 0.1562 0.4130 0.7189; 0.9877 0.6714 0.2337; 0.1615 0.9352 0.2254; 0.9898 0.5003 0.4835; 0.9853 0.6698 0.7158; 0.1582 0.9204 0.7272; 0.3249 0.1671 0.2317; 0.5064 0.4108 0.2363; 0.5041 0.2480 0.4802; 0.3350 0.4973 0.9728; 0.5108 0.7378 0.9590; 0.5105 0.9151 0.2281; 0.5220 0.7495 0.4946; 0.5129 0.9053 0.7295; 0.8373 0.2447 0.9641; 0.6710 0.1623 0.2423; 0.6744 0.9944 0.4779; 0.8323 0.2431 0.4869; 0.6704 0.1621 0.7138; 0.8338 0.4096 0.7207; 0.6653 0.4941 0.9615; 0.8384 0.9272 0.2279; 0.6737 0.4987 0.4933; 0.8297 0.7588 0.4844; 0.6828 0.6633 0.7298; 0.8408 0.9278 0.7234", "Ca": "0.1630 0.4123 0.2231; 0.3426 0.9960 0.9732; 0.3463 0.9998 0.4773; 0.3199 0.1593 0.7208; 0.5062 0.4158 0.7236; 0.3349 0.6822 0.7251; 0.6685 0.0059 0.9752; 0.8261 0.7658 0.9697", "Hf": "0.9968 0.4987 0.9620; 0.1587 0.7579 0.9757; 0.1540 0.7567 0.4750; 0.5027 0.2533 0.9796; 0.3436 0.6683 0.2219; 0.3296 0.4935 0.4839; 0.8269 0.4064 0.2296; 0.6736 0.6630 0.2249", "N": "0.9957 0.0063 0.2246; 0.1536 0.2298 0.2236; 0.9927 0.1672 0.4722; 0.1467 0.4192 0.4786; 0.0078 0.0099 0.7102; 0.1394 0.2611 0.7110; 0.9985 0.1740 0.9635; 0.1702 0.4158 0.9587; 0.9764 0.5162 0.2161; 0.1547 0.7468 0.2198; 0.9850 0.6609 0.4700; 0.1430 0.9195 0.4526; 0.9911 0.5024 0.7162; 0.1328 0.7620 0.7160; 0.0020 0.6633 0.9625; 0.1433 0.9231 0.9827; 0.3370 0.9975 0.2244; 0.5110 0.2493 0.2278; 0.3304 0.1978 0.4507; 0.5141 0.4159 0.4607; 0.3335 0.9500 0.7206; 0.5155 0.2345 0.7153; 0.3221 0.1868 0.9875; 0.5002 0.4251 0.9809; 0.3551 0.5001 0.2199; 0.5108 0.7523 0.2220; 0.3396 0.6726 0.4648; 0.5306 0.8995 0.4632; 0.3114 0.4944 0.7146; 0.5341 0.7471 0.7157; 0.3378 0.6629 0.9794; 0.5128 0.8855 0.9752; 0.6732 0.0021 0.2388; 0.8348 0.2367 0.2228; 0.6708 0.1665 0.4700; 0.8330 0.4117 0.4737; 0.6710 0.0007 0.7020; 0.8325 0.2492 0.7130; 0.6784 0.1863 0.9681; 0.8254 0.4074 0.9640; 0.6613 0.4901 0.2194; 0.8392 0.7628 0.2328; 0.6744 0.6580 0.4680; 0.8404 0.9195 0.4779; 0.6941 0.5069 0.7182; 0.8324 0.7533 0.7020; 0.6565 0.6470 0.9699; 0.8564 0.9385 0.9558"}}, "run_times": ["one route's r²SCAN+rVV10 relaxations and elastic bands in our DFT code, with starts and steps from PET-MAD (96 atoms): 867 s on 8 vCPUs (Intel Xeon).", "a search for paths with PET-MAD, and its r²SCAN+rVV10 saddles in our DFT code, 2 runs (96 atoms): 7,029 to 8,029 s each on 8 vCPUs (AMD EPYC, Intel Xeon).", "r²SCAN+rVV10 single points in our DFT code, with a search for lower electronic states and Bader charges (96 atoms): 1,214 s on 8 vCPUs (Intel Xeon).", "the phases, bands and saddle relaxed again in r²SCAN, in our DFT code, with steps from PET-MAD (96 atoms): 662 s on 8 vCPUs (Intel Xeon).", "r²SCAN single points in our DFT code, with a search for lower electronic states (96 atoms): 524 s on 8 vCPUs (Intel Xeon).", "the phases, bands and saddle relaxed again in PBEsol, in our DFT code, with steps from PET-MAD (96 atoms): 917 s on 8 vCPUs (Intel Xeon).", "PBEsol single points in our DFT code, with a search for lower electronic states (96 atoms): 142 s on 8 vCPUs (Intel Xeon).", "the phases, bands and saddle relaxed again in LDA, in our DFT code, with steps from PET-MAD (96 atoms): 615 s on 8 vCPUs (Intel Xeon).", "LDA single points in our DFT code, with a search for lower electronic states (96 atoms): 137 s on 8 vCPUs (Intel Xeon).", "HSE06 single points in our DFT code, with a search for lower electronic states (96 atoms): 3,976 s on 16 vCPUs (Intel Xeon).", "r²SCAN+rVV10 single points in our DFT code, with a search for lower electronic states and Berry phases (96 atoms): 1,048 s on 8 vCPUs (Intel Xeon).", "r²SCAN single points in our DFT code, with a search for lower electronic states and Berry phases (96 atoms): 521 s on 8 vCPUs (Intel Xeon).", "PBEsol single points in our DFT code, with a search for lower electronic states and Berry phases (96 atoms): 260 s on 8 vCPUs (Intel Xeon).", "LDA single points in our DFT code, with a search for lower electronic states and Berry phases (96 atoms): 233 s on 8 vCPUs (Intel Xeon)."]}